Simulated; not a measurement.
{"formula": "CoTiV4O12", "space_group": "C2", "property": "piezoelectric response", "method": {"name": "r²SCAN+U (U = 2.3 eV on Co, 1.4 eV on Ti and 1 eV on V), from the Berry phases and stresses of strained cells, the Born charges and the vibrations at Γ, at 0 K, with those charges from Berry phases, and with the electronic permittivity in HSE06, in its magnetic order", "program": "dft", "known_error": "In our tests of r²SCAN on three crystals like wurtzite, d₃₃ was 2 to 20% from the measured one, and a soft crystal's coefficients, or those whose electrons' and atoms' parts largely cancel, can be much further off; none of those tests was on a magnet."}, "notes": ["Perturbation theory here doesn't take r²SCAN with spin, so the electronic permittivity, on which k² and g rest in part, is HSE06's. In our tests HSE06's electronic permittivity was 5% below the measured one in MnO, and 7 to 25% below PBEsol+U's in four oxides.", "The coefficients are the independent ones of one domain, in Voigt's notation, with x along a and y in the plane of a and b. e is for a held strain, and d for a free crystal. Both change sign in the inverted crystal.", "The remaining notes are on the crystal's structure and ground state.", "In our tests on oxides, the gap in r²SCAN with a U missed measured ones by 0.5 eV on average, and was about as often too wide as too narrow.", "r²SCAN+U can choose the wrong magnetic order, or give one to a crystal that really has none."], "caution": "Some of these results are doubtful; see the notes after them.", "structure": {"cell": {"a": 10.45, "b": 8.943, "c": 5.51, "beta": 109.31}, "sites": [["Co", "2a", 0, -0.0037, 0], ["Ti", "2b", 0, 0.1627, 0.5], ["V", "4c", 0.2137, 0.6853, 0.0438], ["V", "4c", 0.2193, 0.4776, 0.5703], ["O", "4c", 0.1023, 0.019, 0.3913], ["O", "4c", 0.1117, 0.1629, 0.869], ["O", "4c", 0.1284, 0.3209, 0.4683], ["O", "4c", 0.1471, 0.6183, 0.7357], ["O", "4c", 0.16, 0.5848, 0.25], ["O", "4c", 0.177, 0.8722, 0.0672]], "relaxed_in": "r²SCAN+U (U = 2.3 eV on Co, 1.4 eV on Ti and 1 eV on V)", "starting_structure": "a calculated one from the Alexandria database"}, "values": {"largest_longitudinal_e_C_per_m2": 0.76, "largest_longitudinal_d_pC_per_N": 8.4, "largest_shear_d_pC_per_N": 24.8, "size_of_hydrostatic_d_pC_per_N": null, "largest_longitudinal_g_mV_m_per_N": 41.6, "largest_thickness_coupling_k2_percent": 1.6, "largest_shear_thickness_coupling_k2_percent": 2.5, "largest_clamped_film_e31f_C_per_m2": 0.81, "largest_harvesting_figure_GPa": 2.8, "e_C_per_m2": {"e14": -0.1, "e16": -0.44, "e21": -0.9, "e22": -0.26, "e23": 0.22, "e25": 0.26, "e34": 0.17, "e36": 0.17}, "d_pC_per_N": {"d14": -3.2, "d16": -9.7, "d21": -12.8, "d22": 4.7, "d23": 8.0, "d25": 13.5, "d34": 4.4, "d36": 3.9}, "elastic_constants_GPa": {"C11": 107, "C12": 57.0, "C13": 31.9, "C22": 109, "C23": 31.3, "C33": 91.2, "C44": 42.6, "C55": 33.7, "C66": 46.4, "C15": -4.3, "C25": -21.9, "C35": -18.2, "C46": -3.3}}, "ground_state": {"method": "r²SCAN+U", "program": "dft", "energy_above_hull_meV_per_atom": 59, "magnetic_order": "ferrimagnetic", "kind_of_order_is_decided_in_this_method": false}, "notes_on_the_results": {"notes": ["The longitudinal e is largest in size along (x, y, z) = (−0.78, 0.62, 0.10), at −0.76 C/m². Of that, −0.05 comes from the electrons with the atoms held, and −0.71 from the atoms' shifts.", "A plate's most nearly longitudinal thickness vibration has a coupling k² of up to 1.6%, with the plate's normal along (x, y, z) = (0.78, 0.63, 0.00). Along it, the static permittivity with the cell held is 29.4, and the stiffness against stretching is 128 GPa. A shear thickness vibration's k² is up to 2.5%, with the normal along (x, y, z) = (−0.32, 0.46, 0.83). Its motion is along (x, y, z) = (0.86, 0.46, 0.20), with an e of 0.34 C/m² in size and a stiffness at zero field of 25.8 GPa. The static permittivity along that normal is 19.5.", "In a film that its substrate holds in the plane, the transverse coefficient e₃₁,f, which is the charge on its faces for a stretch in the plane, is up to 0.81 C/m² in size, with the film's normal along b. With that normal, e₃₁,f is −0.81 C/m² for a stretch along (x, y, z) = (0.98, 0.00, −0.19), against +0.34 for one across that. Of the −0.81, +0.01 comes from the electrons with the atoms held, and −0.82 from the atoms' shifts, to which the vibration at 144 cm⁻¹ (54% O and 40% V, by kinetic energy) gives −0.43. The harvesting figure e₃₁,f²/ε is up to 2.8 GPa, with the normal along (x, y, z) = (0.12, 0.72, 0.68), where e₃₁,f is 0.69 C/m² in size and the film's relative permittivity is 19.8.", "In size, the largest longitudinal d is 8.4 pC/N, along (x, y, z) = (−0.83, 0.53, 0.16). The largest voltage coefficient g of a plate with electrodes on its faces, which is d over the free crystal's permittivity, both along its normal, is 41.6 mV m/N, along (x, y, z) = (0.17, 0.51, 0.84). The largest shear coefficient of any cut is 24.8 pC/N in size, with the field along b, and the shear in the plane normal to the field. The hydrostatic coefficient is too unsure to count as a result, since a small error in the forces would change it by more than a quarter. For a field along the polar axis, in whichever sense gives the larger result, the least of the three principal strain coefficients is −10.0 pC/N.", "Those oversensitive figures came out as follows: the hydrostatic coefficient 0.1 pC/N.", "For comparison, the crystal was relaxed again and calculated wholly in PBEsol, with a U of 3.32 eV on Co and 2.4 eV on V. Its volume there is 0.1% larger. Its gap on the k-mesh is then 1.03 eV. That gives a largest longitudinal e of 0.77 C/m² and d of 10.6 pC/N. That relaxation, and any run in PBEsol with phonons or Berry phases, count in this record's times, but not in its values.", "The remaining notes are on the crystal's structure and ground state.", "The magnetic order is undecided, since the lowest states are too close to rank with confidence."]}, "run_times": {"this_property": ["r²SCAN+U finite-difference Γ-point phonons with their ground state (18 atoms, 108 k-points, spin-polarised): 34 min on 16 vCPUs (Intel Xeon).", "r²SCAN+U single point with Berry-phase polarisation, 64 runs (18 atoms, spin-polarised): from 36 s (150 k-points) to 10 min (252 k-points) on 16 vCPUs (Intel Xeon), summing to 2.9 h.", "HSE06 single point (18 atoms, 36 k-points, spin-polarised): 7.5 min on 16 vCPUs (Intel Xeon).", "HSE06 DFPT permittivity and Born charges with their ground state (18 atoms, 36 k-points, further k-points of its own for the field's response, spin-polarised): 5.6 min on 32 vCPUs (AMD EPYC).", "PBEsol+U single point, 4 runs (18 atoms, spin-polarised): from 15 s (30 k-points, light settings) to 47 s (36 k-points) on 4 vCPUs (Intel Xeon), summing to 1.8 min.", "PBEsol+U single point (18 atoms, 168 k-points, spin-polarised): 42 s on 16 vCPUs (Intel Xeon).", "PBEsol+U search for the lowest filling of the orbitals, 2 runs (18 atoms, 12 k-points, spin-polarised, light settings): 16 s to 1.9 min each on 4 vCPUs (Intel Xeon).", "PBEsol+U relaxation (18 atoms, 36 k-points, spin-polarised, 7 steps): 36 s on 16 vCPUs (Intel Xeon).", "PBEsol+U single point with band energies, 3 runs (18 atoms, 168 k-points, spin-polarised): from 20 s (bands at 27 k-points) to 40 s (bands at 17 k-points) on 16 vCPUs (Intel Xeon), summing to 1.7 min.", "PBEsol+U DFPT Γ-point phonons, permittivity and Born charges with their ground state (18 atoms, 108 k-points, 144-point k-mesh for the field's response in a reduced basis, spin-polarised): 2.1 h on 16 vCPUs (Intel Xeon).", "PBEsol+U single point with Berry-phase polarisation, 9 runs (18 atoms, 150 k-points, spin-polarised): 21 to 74 s each on 16 vCPUs (Intel Xeon), summing to 6.9 min.", "Together these used 98 vCPU-hours."]}}